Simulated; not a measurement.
{"formula": "NaCuPaS3", "space_group": "Cmcm", "property": "refractive index and optical absorption", "method": {"name": "r²SCAN by independent particles, moved to HSE06's gap, without excitons, local fields, phonons or spin–orbit coupling", "program": "dft", "known_error": "We have no test on magnets, and in our tests on 54 other crystals with direct gaps over 1.2 eV, it missed the refractive index measured below the gap by 3% on average."}, "notes": ["Spin–orbit coupling, which is left out, splits a partly filled f shell, and may change the gap and this spectrum markedly.", "The onsets share the error of HSE06's gap. We have no test on such magnets, and in our tests on four magnetic dioxides of actinides HSE06 missed the measured gap by 0.3 eV on average.", "The remaining notes are on the crystal's structure and ground state.", "Few compounds of Pa have been made, so a missing competing phase is likelier than usual.", "A partly filled 5f shell has several states in r²SCAN, and a calculation can end in one that is up to 0.1 eV per atom above the lowest, with another gap and another ranking of the magnetic orders.", "r²SCAN puts the filled 5f levels of protactinium too high and the empty ones too low, so the real gap may be much wider than r²SCAN's.", "With spin–orbit coupling a gap in r²SCAN is usually too narrow, so it needn't be nearer the real one than the gap without.", "r²SCAN can choose the wrong magnetic order, or give one to a crystal that really has none."], "caution": "Some of these results are doubtful; see the notes after them.", "structure": {"cell": {"a": 3.972, "b": 12.787, "c": 10.443}, "sites": [["Na", "4c", 0, 0.2506, 0.25], ["Cu", "4c", 0, 0.527, 0.25], ["Pa", "4a", 0, 0, 0], ["S", "4c", 0, 0.9238, 0.25], ["S", "8f", 0, 0.3658, 0.5738]], "relaxed_in": "r²SCAN", "starting_structure": "a calculated one from the Open Quantum Materials Database"}, "values": {"refractive_index_at_long_wavelengths": 2.36, "electronic_permittivity": 5.56, "refractive_index_at_589_nm": 2.56, "refractive_index_at_589_nm_by_polarisation": {"along a": 2.68, "along b": 2.32, "along c": 2.67}, "birefringence_at_long_wavelengths": 0.244, "birefringence_at_589_nm": 0.361, "abbe_number": null, "onset_of_direct_absorption_at_1_per_μm_eV": 2.14, "onset_above_band_gap_eV": 0.12, "onset_of_direct_absorption_at_10_per_μm_eV": 3.93, "direct_absorption_at_589_nm_per_μm": 0.89, "efficiency_of_an_ideal_solar_cell_0.5_μm_thick_by_direct_absorption_percent": 17.4}, "ground_state": {"method": "r²SCAN", "program": "dft", "energy_above_hull_meV_per_atom": 14, "magnetic_order": "antiferromagnetic", "kind_of_order_is_decided_in_this_method": false}, "notes_on_the_results": {"notes": ["Every transition is moved up by 1.36 eV, which makes the least direct gap 2.05 eV, as in HSE06. The band gap in HSE06 is 2.02 eV, and without phonons nothing is absorbed between the two.", "The transition across r²SCAN's least direct gap is forbidden or nearly so: its Kane energy 2|p|²/m is under 0.01 eV. The first transition at that point whose mean Kane energy is 1 eV or more lies 2.81 eV higher.", "Some polarisation reaches 1 per μm at 2.06 eV, and at 2.33 eV all of them do, a spread of 0.27 eV. By axis, it is first reached at 2.13 eV along a, 2.33 eV along b and 2.06 eV along c. In between, the strongest absorption falls back to 1.1 per μm, at 2.13 eV.", "Up to 9 eV, the mean ε₂, smoothed by 0.1 eV, has peaks of 1.1 at 2.4 eV, 6.3 at 5.1 eV and 6.1 at 7.1 eV.", "Light of 589 nm lies above the direct gap, so the index there is the real part of a complex one, which we haven't tested and which can change fast with the wavelength. The mean index doesn't rise from 656 nm to 486, where it is 2.49 and 2.41, so it has no Abbe number.", "The mean indices, the absorption, its onsets and the efficiency are from n and k averaged over the three principal polarisations, whose permittivities are the eigenvalues of the complex tensor. The electronic permittivity is the mean of those eigenvalues in the static limit, and so needn't be the mean index squared. At 589 nm the three polarisations have indices of 2.32, 2.67 and 2.68, and coefficients 4πk/λ of 0.75, 1.4 and 0.53 per μm. Where the polarisations differ much, a real film or powder can be far from their mean, depending on its grains' size and orientation.", "Sunlight (AM1.5G) offers 14.2 mA/cm² above the band gap of 2.02 eV, of which a film 500 nm thick on a mirror, with no reflection at its front, absorbs 11.1. With only the radiative loss of a perfect absorber with that gap, a film's efficiency would be 17.4%. That is as uncertain as the absorption near the edge.", "The shift exceeds the gap that it corrects, so the strength of the absorption near the edge is uncertain. Where that absorption is strong, the index is uncertain too, even at long wavelengths. In a magnet one shift for all transitions is crude, and those within an ion's own shell, which colour many such crystals, are missing. With Pa, spin–orbit coupling could lower the edge by anything from almost nothing to about 1.2 eV, and no value from this spectrum is corrected for that. If p, d or f levels of Pa form a band edge, spin–orbit coupling mixes them, which can brighten a weak or forbidden transition, though not one that parity forbids, and can shrink the spread between polarisations. r²SCAN misplaces the f levels of Pa, so the transitions from or to them are unreliable.", "The remaining notes are on the crystal's structure and ground state.", "The ground state's moments on protactinium are the spins alone, without the orbital moments that spin–orbit coupling brings. The real moments on protactinium, and their order, may be quite different, or they may vanish.", "Against the structure on which the magnetic orders were first compared, the lowest one's relaxation strains the crystal by up to 2.9%."]}, "run_times": {"this_property": ["HSE06 single point with band energies, with its SCF unconverged, 2 runs (24 atoms, 12 k-points, bands at 9 k-points, spin-polarised): 3.9 to 6.9 min each on 16 vCPUs (Intel Xeon).", "PBEsol+U single point, 2 runs (24 atoms, 6 k-points, spin-polarised): 32 s to 9.7 min each on 4 vCPUs (Intel Xeon).", "PBEsol+U search for the lowest filling of the orbitals (24 atoms, 6 k-points, spin-polarised, light settings): 4.3 min on 4 vCPUs (Intel Xeon).", "HSE06 single point with band energies (24 atoms, 12 k-points, bands at 9 k-points, spin-polarised): 9.9 min on 16 vCPUs (AMD EPYC).", "r²SCAN single point with independent-particle optics, 2 runs (24 atoms, 90 k-points, spin-polarised): 2.7 min (1 k-point for the optics, 83 empty bands) and 99 min (148 empty bands, k·p interpolation between the k-points) on 16 vCPUs.", "Together these used 34 vCPU-hours."]}}